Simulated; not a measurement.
{"formula": "Sr6PdN", "space_group": "C2/m", "property": "electric field gradients and quadrupole couplings", "method": {"name": "r²SCAN+rVV10", "program": "dft", "known_error": "In our tests on 74 crystals, 83 quadrupole couplings of various elements lay typically 10% from the measured ones, and within 25% four times in five, though small ones can be far off."}, "notes": ["The gradients are for atoms at rest. Vzz is the tensor's principal value of largest size. A coupling is the size of eQVzz/h, for the isotope's tabulated quadrupole moment Q (Stone, IAEA, INDC(NDS)-0833, 2021). A site's number counts its element's sites in the structure's order."], "caution": "Some of these results are doubtful; see the notes after them.", "values": {"sites": {"Sr1": {"Vzz_1e21_V_per_m2": -13.4, "asymmetry": 0.01, "isotope": "87Sr", "quadrupole_coupling_size_MHz": 99.0, "highest_NQR_line_MHz": 16.5}, "Sr2": {"Vzz_1e21_V_per_m2": -6.63, "asymmetry": 0.68, "isotope": "87Sr", "quadrupole_coupling_size_MHz": 48.9, "highest_NQR_line_MHz": 7.84}, "Pd": {"Vzz_1e21_V_per_m2": null}, "N": {"Vzz_1e21_V_per_m2": -0.39, "asymmetry": 0.1, "Vzz_axis": "towards a neighbouring Sr", "isotope": "14N", "quadrupole_coupling_size_MHz": 0.194, "highest_NQR_line_MHz": 0.151}}}, "structure": {"cell": {"a": 7.208, "b": 12.581, "c": 7.059, "beta": 107.44}, "sites": [["Sr", "4i", 0.2589, 0, 0.7159], ["Sr", "8j", 0.2126, 0.3525, 0.7372], ["Pd", "2a", 0, 0, 0], ["N", "2d", 0, 0.5, 0.5]], "relaxed_in": "r²SCAN+rVV10", "starting_structure": "a calculated one from the Alexandria database"}, "ground_state": {"method": "r²SCAN+rVV10", "program": "dft", "energy_above_hull_meV_per_atom": 68, "magnetic_order": "none"}, "notes_on_the_results": {"notes": ["In 10²¹ V/m², Vzz comes out as +6.12 (asymmetry 0.34) at Pd. That isn't given as a value, since it's what is left of large parts that cancel, on which our codes have disagreed.", "By Löwdin's projections, N's p orbital along the axis of Vzz holds 1.42 electrons, and the two across it 1.41 each on average. These counts move charge from anions to cations, so they compare only between sites with like neighbours, and to about 0.03 electron. In our tests an imbalance of under 0.2 electron followed the gradient poorly.", "At Sr1 and Sr2, a coarser mesh of k-points may change the gradient by up to a quarter, or by 0.04 × 10²¹ V/m² where it is small."]}, "run_times": {"this_property": ["r²SCAN+rVV10 single point with electric field gradients, 2 runs (8 atoms): 23 s (600 k-points) and 42 s (1,440 k-points) on 16 vCPUs (Intel Xeon).", "r²SCAN+rVV10 single point (8 atoms, 288 k-points): 24 s on 16 vCPUs (Intel Xeon).", "Together these used 24 vCPU-minutes."]}}